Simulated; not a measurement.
{"series": "H adatoms on faces of Fe", "what_changes": "the face", "about": "These values are gathered from the members' own records, and the series may have further members that aren't given here. A pair of members is compared in the methods that have both. The methods disagree on it if two put it in opposite orders, each by more than any stated margin, and it's otherwise too close to tell if one is within that margin. Signs are counted likewise. A percentage is null where the mean size is within the margin. Agreement between methods doesn't show that they're right.", "quantities": [{"quantity": "barrier for hopping, in the easiest direction, in eV", "methods_and_checks": ["Plane-wave PAW in the DFT code. Sites and paths were searched on a learned potential that was corrected to each member's first method, and were converged in every semilocal one, while any hybrid's values are single points. A barrier for hopping is the highest saddle on the lowest route that was found from the adatom's lowest site to a copy of it, less that site's energy. On flat faces, mostly of metals, r²SCAN+rVV10's barriers have a median error of 26% against 87 measurements, which misses our mark of 20%."], "members": [{"member": "Fe(100)", "RPBE": 0.079, "r²SCAN+rVV10": 0.135}, {"member": "Fe(110)", "RPBE": 0.162, "r²SCAN+rVV10": 0.201}], "agreement": {"margin": 0.02, "r²SCAN+rVV10 against RPBE": {"on_each_member's_sign": {"agree": 2, "disagree": 0}, "on_each_pair's_order": {"agree": 1, "disagree": 0}, "mean_difference": 0.0475, "mean_absolute_difference_as_percent_of_the_mean_size": 39.4, "mean_absolute_difference_in_changes_between_members_as_percent_of_their_mean_size": 20.5}}}, {"quantity": "adsorption energy, in eV", "methods_and_checks": ["Plane-wave PAW in the DFT code. Sites and paths were searched on a learned potential that was corrected to each member's first method, and were converged in every semilocal one, while any hybrid's values are single points. An adsorption energy is from the clean slab and the free atom, and is negative where the atom binds. Against 26 measured adsorption energies of metal atoms, nearly all on metals, r²SCAN+rVV10's median error is 26% (0.53 eV; always guessing the measured median gives 15%), and it binds too strongly in 21. That misses our mark of 10%."], "members": [{"member": "Fe(100)", "RPBE": -2.533, "r²SCAN+rVV10": -2.696}, {"member": "Fe(110)", "RPBE": -2.889, "r²SCAN+rVV10": -3.145}], "agreement": {"margin": 0.02, "r²SCAN+rVV10 against RPBE": {"on_each_member's_sign": {"agree": 2, "disagree": 0}, "on_each_pair's_order": {"agree": 1, "disagree": 0}, "mean_difference": -0.21, "mean_absolute_difference_as_percent_of_the_mean_size": 7.7, "mean_absolute_difference_in_changes_between_members_as_percent_of_their_mean_size": 26.1}}}]}